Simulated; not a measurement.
{"formula": "ZnSe", "space_group": "P6_3mc", "property": "piezoelectric response", "method": {"name": "r²SCAN, from the Berry phases and stresses of strained cells, the Born charges and the vibrations at Γ, at 0 K", "program": "dft", "known_error": "In our tests of r²SCAN on three crystals like wurtzite, d₃₃ was 2 to 20% from the measured one, and a soft crystal's coefficients, or those whose electrons' and atoms' parts largely cancel, can be much further off."}, "notes": ["The coefficients are the independent ones of one domain, in Voigt's notation, with x along a and y in the plane of a and b. e is for a held strain, and d for a free crystal.", "The remaining notes are on the crystal's structure and ground state.", "The gap in r²SCAN is typically 20 to 30% too narrow, by our tests."], "caution": "Some of these results are doubtful; see the notes after them.", "values": {"largest_longitudinal_e_C_per_m2": 0.05, "largest_longitudinal_d_pC_per_N": 0.7, "largest_shear_d_pC_per_N": 1.6, "size_of_hydrostatic_d_pC_per_N": 0.6, "largest_longitudinal_g_mV_m_per_N": 9.1, "largest_thickness_coupling_k2_percent": 0.0, "largest_shear_thickness_coupling_k2_percent": 0.1, "largest_clamped_film_e31f_C_per_m2": 0.06, "largest_harvesting_figure_GPa": 0.0, "e_C_per_m2": {"e15": -0.04, "e31": -0.06, "e33": 0.01}, "d_pC_per_N": {"d15": -1.6, "d31": -0.5, "d33": 0.4}, "elastic_constants_GPa": {"C11": 107, "C12": 49.1, "C13": 36.8, "C33": 127, "C44": 24.6}}, "structure": {"cell": {"a": 4, "c": 6.57}, "sites": [["Zn", "2b", "1/3", "2/3", 0], ["Se", "2b", "1/3", "2/3", 0.374]], "relaxed_in": "r²SCAN", "starting_structure": "a measured one from the Crystallography Open Database"}, "ground_state": {"method": "r²SCAN", "program": "dft", "energy_above_hull_meV_per_atom": 0, "magnetic_order": "none"}, "notes_on_the_results": {"notes": ["The longitudinal e is largest in size along any direction 56° from c, at −0.05 C/m². Of that, +0.31 comes from the electrons with the atoms held, and −0.36 from the atoms' shifts, to which the vibration at 206 cm⁻¹ (55% Zn and 45% Se, by kinetic energy) gives −0.33.", "A plate's most nearly longitudinal thickness vibration has a coupling k² of under 0.1%, however the plate is cut. A shear thickness vibration's k² is up to 0.1%, with the normal along any direction normal to c.", "In a film that its substrate holds in the plane, the transverse coefficient e₃₁,f, which is the charge on its faces for a stretch in the plane, is up to 0.06 C/m² in size, with the film's normal along c. The harvesting figure e₃₁,f²/ε is under 0.1 GPa.", "In size, the largest longitudinal d is 0.7 pC/N, along any direction 58° from c. The largest voltage coefficient g of a plate with electrodes on its faces, which is d over the free crystal's permittivity, both along its normal, is 9.1 mV m/N, along any direction 58° from c. The largest shear coefficient of any cut is 1.6 pC/N in size, with the field along any direction normal to c, and the shear in a plane that contains the field. The hydrostatic coefficient, which is the polarisation that an equal pressure on all sides gives, is 0.6 pC/N in size. For a field along the polar axis, in whichever sense gives the larger result, the least of the three principal strain coefficients is −0.4 pC/N. That is no further from zero than its error of 0.8 pC/N, so its sign isn't settled.", "No total e here reaches 0.1 C/m², and two programs' values can differ by 0.02 C/m², so e and the figures that follow from it are rough."]}, "run_times": {"this_property": ["r²SCAN DFPT Γ-point phonons, permittivity and Born charges with their ground state (4 atoms, 196 k-points, 600-point k-mesh for the field's response in a reduced basis): 88 s on 4 vCPUs (AMD EPYC).", "r²SCAN single point with Berry-phase polarisation, 5 runs (4 atoms, 320 k-points): 12 to 22 s each on 4 vCPUs (AMD EPYC), summing to 81 s.", "Together these used 11 vCPU-minutes."]}}